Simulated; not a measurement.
{"formula": "K6Na3GaSb4", "space_group": "P6_3/mmc", "property": "Mössbauer parameters", "of": {"nucleus": "121Sb"}, "method": {"name": "r²SCAN+rVV10", "program": "dft", "known_error": "In our tests its isomer shifts missed 16 measured ones by 0.5 mm/s on average, and its quadrupole couplings missed 83 measured ones of various elements, three of them Sb's, by 10% in the median."}, "notes": ["The parameters are for atoms at rest. Velocities are for the γ ray of 37.13 keV. The coupling is eQVzz, for the ground level's tabulated quadrupole moment Q of −543 mb (Stone, IAEA, INDC(NDS)-0833, 2021). A site's number counts its element's sites in the structure's order.", "The isomer shift is against InSb, from the density at the nucleus by a straight line that is fitted to the measured shifts of 16 sites. In our tests that line put InSb itself at +0.47 mm/s, and not at zero. How well it ranks similar crystals hasn't been tested.", "Spin–orbit coupling is left out, which can move the gradients at and beside Sb. In our tests it moved some heavy elements' by next to nothing, and Bi's in Bi₂Se₃ by over half.", "The remaining notes are on the crystal's structure and ground state.", "Without spin–orbit coupling, a narrow gap in r²SCAN+rVV10 of a compound of Sb, Te, Hg or Tl can be too wide as well as too narrow."], "values": {"sites": {"Sb1": {"isomer_shift_mm_per_s": 1.34, "quadrupole_coupling_mm_per_s": -2.05, "Vzz_1e21_V_per_m2": 4.68, "asymmetry": 0, "Vzz_axis": "along c"}, "Sb2": {"isomer_shift_mm_per_s": 0.83, "quadrupole_coupling_mm_per_s": -7.83, "Vzz_1e21_V_per_m2": 17.9, "asymmetry": 0.56, "Vzz_axis": "at right angles to c (towards a neighbouring Ga)"}}, "mean_isomer_shift_mm_per_s": 0.96}, "structure": {"cell": {"a": 10.103, "c": 10.422}, "sites": [["K", "12k", 0.208, 0.416, 0.5384], ["Na", "6h", 0.1153, 0.2306, 0.25], ["Ga", "2c", "1/3", "2/3", 0.25], ["Sb", "2a", 0, 0, 0], ["Sb", "6h", 0.482, 0.964, 0.25]], "relaxed_in": "r²SCAN+rVV10", "starting_structure": "a calculated one from the Materials Project"}, "ground_state": {"method": "r²SCAN+rVV10", "program": "dft", "energy_above_hull_meV_per_atom": 0, "magnetic_order": "none"}, "notes_on_the_results": {"notes": ["By Löwdin's projections, Sb1's valence shell holds 1.74 s and 4.81 p electrons, of which the p orbital along the axis of Vzz holds 1.57 electrons, and the two across it 1.62 each on average; Sb2's valence shell holds 1.66 s and 4.40 p electrons, of which the p orbital along the axis of Vzz holds 1.22 electrons, and the two across it 1.59 each on average. These counts move charge from anions to cations, so they compare only between sites with like neighbours, and to about 0.03 electron. In our tests such counts followed large changes of a gradient, but not always those of about 10%. In a few test crystals an s electron was worth about −19 mm/s of shift, and a p electron +1."]}, "run_times": {"this_property": ["r²SCAN+rVV10 single point with electric field gradients (28 atoms, 4×4×4 k-mesh): 17 s on 16 vCPUs (AMD EPYC).", "r²SCAN+rVV10 single point (28 atoms, 4×4×4 k-mesh): 31 s on 16 vCPUs (AMD EPYC).", "Together these used 13 vCPU-minutes."]}}